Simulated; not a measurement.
{"formula": "Dy3AgGeS7", "space_group": "P6_3", "property": "point defect", "of": {"defect": "Ge vacancy"}, "method": {"name": "r²SCAN supercell at one k-point, searched from several starting structures in PBEsol, corrected for its size, and set against HSE06's band edges", "program": "VASP 6.6.1, with our DFT code for the band edges and the permittivity, and pydefect 0.10.1 for the correction"}, "notes": ["Charges from +2 to −4 were calculated, in a supercell of 48 atoms whose images lie 10.0 Å apart. There, at one mean-value k-point, away from Γ, VASP relaxed 46 defect structures with PBEsol, and then, with r²SCAN, the best at each charge that the defect held. A relaxation stops, often at its first step in the second functional, once it is predicted to gain under 4 meV more in the first or 8 meV in the second, and that gain is counted. One that runs out of steps may have up to 50 meV left. The size correction (after Kumagai and Oba) uses a static permittivity of 15.8 to 16.3 by axis.", "Aligned by the mean electrostatic potential, HSE06's valence-band top lies 0.40 eV below r²SCAN's, and its conduction-band bottom 0.20 eV above r²SCAN's, whose gap is 2.33 eV with the supercell's settings. The 4f electrons of Dy are held in the core, so any band edge, level or trapping that they would bring is left out. Unless it is said below, a deep level stays put while those edges move, so its depth changes by that edge's shift.", "At a charge of −2 or above, the vacancy's holes can bond the anions around it in many ways. So further starting structures brought those anions together, or moved one towards the empty site. The most promising new structures, if any, were also relaxed in r²SCAN, and count where it finds them clearly lower. A still lower one isn't ruled out.", "The remaining notes are on the crystal's structure and ground state.", "Dy is calculated as trivalent, with its 4f electrons held in the core, so their moment and levels are left out. Its PAW file is pslibrary's, regenerated with an added f projector that was set by agreement with VASP.", "r²SCAN puts Cu's and Ag's filled d levels too high, so such a compound's gap is typically 0.6 to 1.1 eV too narrow, and can close."], "caution": "Some of these results are doubtful; see the notes after them.", "structure": {"cell": {"a": 9.981, "c": 5.774}, "sites": [["Ag", "2a", 0, 0, 0], ["Dy", "6c", 0.1332, 0.361, 0.3978], ["Ge", "2b", "1/3", "2/3", 0.813], ["S", "2b", "1/3", "2/3", 0.1919], ["S", "6c", 0.107, 0.275, 0.9366], ["S", "6c", 0.1016, 0.5807, 0.6514]], "relaxed_in": "r²SCAN", "starting_structure": "a guess, made by putting other elements into another crystal's structure, and relaxing or resizing it with learned potentials"}, "values": {"host_band_gap_eV": 2.92, "stable_charges": [2, 0, -2, -4], "further_charges_may_be_stable": true, "transition_levels": [{"charges": "+2/0", "above_valence_band_eV": 1.11, "below_conduction_band_eV": 1.81}, {"charges": "0/-2", "above_valence_band_eV": 1.32, "below_conduction_band_eV": 1.6}, {"charges": "-2/-4", "above_valence_band_eV": 1.68, "below_conduction_band_eV": 1.24}], "formation_energy_with_fermi_level_at_valence_band_top_eV": {"+2": 0.45, "+1": 1.61, "0": 2.68, "-1": 4.38, "-2": 5.33, "-4": 8.7}, "formation_energy_with_fermi_level_in_mid_gap_eV": 2.4, "growth_for_these_energies": {"favours_the_defect": "most", "chemical_potentials_from_elements_at_0_K_eV": {"Ge": -1.11}, "in_equilibrium_with": ["the phases into which the crystal would decompose, in its place", "solid GeS₂ from the Materials Project", "solid Dy₂S₃ (structure by analogy)", "solid Dy₆S₁₁ (structure by analogy)"]}, "opposite_growth": {"chemical_potentials_from_elements_at_0_K_eV": {"Ge": -0.01}, "in_equilibrium_with": ["the phases into which the crystal would decompose, in its place", "elemental Ag", "solid GeS₂ from the Materials Project", "solid Ag₂GeS₃ from our own calculations"], "adds_to_formation_energy_eV": 1.11}}, "ground_state": {"method": "r²SCAN", "program": "our DFT code", "energy_above_hull_meV_per_atom": 10, "magnetic_order_without_4f_moments": "none"}, "notes_on_the_results": {"notes": ["The level (+2/0) takes more than one electron at once, but there the charge +1 lies 0.05 eV higher, so near that a negative U isn't shown. The level (0/−2) takes more than one electron at once (negative U), and there the charge −1 lies 0.38 eV higher. The level (−2/−4) takes more than one electron at once (negative U), and there the charge −3 lies 0.14 eV higher with its hole self-trapped (and its self-interaction taken out).", "At a charge of −4, its 4 nearest S (at first 2.19 to 2.23 Å away) move about 0.1 Å outwards. At a charge of −2, one S atom nearby moves 1.1 Å, and then has 1 S at 2.10 Å, while one other S atom moves 0.6 Å towards the site. At a charge of 0, one S atom nearby moves 1.8 Å, into the empty site, and then has 2 S at 2.08 Å. At a charge of +2, one S atom nearby moves 2.2 Å, into the empty site, and then has 3 S at 2.05 to 2.10 Å.", "These energies put the crystal 10 meV per atom above its competing phases of other formulas, which is within the functional's error, so it is taken as level with them, which narrows the chemical potentials' range or fixes them.", "The following capture's numbers are only for information, and aren't settled, since one of its two states is never stable. At a charge of −3 the defect can capture an electron from the conduction-band bottom, which frees 1.38 eV. The atoms then move, by 3.8 amu^½ Å in mass-weighted distance, and give 0.52 eV to phonons, so the emission peaks at 0.86 eV. Of that relaxation, 0.21 eV is the correction for the cell's size, mostly for the ions' polarisation beyond it. The motion and its forces are only those within the cell. By the forces that set off that motion, the phonons' mean energy is 20 meV, and so the Huang–Rhys factor is 26. That makes the band 0.24 eV wide at half its height in the cold, and 0.39 eV at 300 K. The two states' parabolas cross 0.36 eV up, which is the classical barrier to capture without light. Any error in HSE06's gap passes into these energies. This capture is at the level (−3/−4), 1.55 eV above the valence-band top and 1.38 eV below the conduction-band bottom. That isn't among the levels above, since the state at a charge of −3 misses being stable by 0.14 eV where it comes nearest. In that state the hole traps itself. 58% of its orbital is on one S, with 6% on another S nearby. The first S's 3 bonds to Dy, of 2.61 to 2.73 Å, lengthen by between 0.10 and 0.16 Å.", "With the Fermi level at the valence-band top, the formation energy is 7.15 eV at a charge of −3. By these runs that charge is never stable.", "With the Fermi level less than 0.75 eV below the conduction-band bottom its energy is below zero, so it would form until it had pushed the Fermi level back.", "The size correction reaches 2.5 eV, so the energy at a charge of −4 is less sure. At a charge of +2 it has in effect become S on Ge's site beside a vacancy of S. No barrier to that change was calculated, so a plain vacancy may persist, with other levels. Only the nearest neighbours are listed, so longer bonds may be left out. HSE06 often makes so wide a gap too narrow, by a few tenths of an eV or, in the widest, by over 2 eV, so levels may lie further from one edge or both than is given, and one just inside the true gap may be missed. The edges' error also passes into the formation energies of charged states, and of those with a shallow or localised carrier."], "on_the_method": {"known_error": "This sort of defect wasn't checked systematically, but donors' levels deeper than 0.1 eV were 0.4 eV from measured ones on average, and anion vacancies' 0.6 eV; formation energies were 0.5 eV off for Schottky and Frenkel pairs, nearly all in halides, and a like calculation of neutral oxygen vacancies was 0.8 eV off."}}, "run_times": {"this_property": ["Our DFT code, r²SCAN single point (24 atoms, 36 k-points): 14 s on 4 vCPUs (AMD EPYC).", "Our DFT code, HSE06 single point with band energies (24 atoms, 36 k-points, bands at 4 k-points): 11 min on 16 vCPUs (Intel Xeon).", "Our DFT code, r²SCAN single point with band energies (24 atoms, 45 k-points, bands at 4 k-points): 22 s on 4 vCPUs (AMD EPYC).", "Our DFT code, r²SCAN DFPT Γ-point phonons, permittivity and Born charges with their ground state (24 atoms, 45 k-points, 288-point k-mesh for the field's response in a reduced basis): 26 min on 16 vCPUs (Intel Xeon).", "pydefect, finite-size charge corrections, 50 runs: 2 to 4 s each on 4 vCPUs (AMD EPYC), summing to 2.0 min.", "Its runs, timed or not, include those on the perfect crystal, and any on an element, but not those behind its hull of competing phases."]}}